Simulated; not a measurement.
{"formula": "Rb2Rh2USe6", "space_group": "C2/m", "property": "band gap", "method": {"name": "HSE06, without phonons or spin–orbit coupling", "program": "dft", "known_error": "We have no test on such magnets, and in our tests on four magnetic dioxides of actinides HSE06 missed the measured gap by 0.3 eV on average."}, "notes": ["Whether the gap is direct is judged in the zone of the magnetic cell, which is twice as large as the crystal's primitive cell and folds its bands.", "HSE06 with spin–orbit coupling isn't set up here for magnets.", "Spin–orbit coupling, which is left out, splits a partly filled f shell, and may change this gap markedly.", "The remaining notes are on the crystal's structure and ground state.", "A partly filled 5f shell has several states in r²SCAN, and a calculation can end in one that is up to 0.1 eV per atom above the lowest, with another gap and another ranking of the magnetic orders.", "The ground state's moments on uranium are the spins alone, without the orbital moments that spin–orbit coupling brings. The real moments on uranium, and their order, may be quite different, or they may vanish.", "r²SCAN puts the filled 5f levels of uranium too high and the empty ones too low, so the real gap may be much wider than r²SCAN's.", "The ground state's band edges weren't searched for again with spin–orbit coupling, so its gap with that may be too wide. The ground state's two gaps alone don't show whether spin–orbit coupling has inverted the bands.", "r²SCAN+rVV10 can choose the wrong magnetic order, or give one to a crystal that really has none."], "structure": {"cell": {"a": 6.366, "b": 11.407, "c": 8.407, "beta": 103.38}, "sites": [["Rb", "4g", 0, 0.1561, 0], ["Rh", "4h", 0, 0.3347, 0.5], ["U", "2c", 0, 0, 0.5], ["Se", "4i", 0.3175, 0, 0.316], ["Se", "8j", 0.2356, 0.1843, 0.6801]], "relaxed_in": "r²SCAN+rVV10", "starting_structure": "a calculated one from the Alexandria database"}, "values": {"band_gap_eV": 1.66, "gap_type": "indirect", "least_direct_gap_eV": 1.71, "band_gap_with_spin_orbit_eV": null}, "ground_state": {"method": "r²SCAN+rVV10", "program": "dft", "energy_above_hull_meV_per_atom": 29, "band_gap_eV": 0.43, "band_gap_with_spin_orbit_eV": 0.32, "magnetic_order": "antiferromagnetic"}, "run_times": {"this_property": ["HSE06 single point with band energies, 2 runs (22 atoms, 12 k-points, bands at 6 k-points, spin-polarised): 43 min each on 32 vCPUs (Intel Xeon).", "PBEsol+U single point, 2 runs (22 atoms, 6 k-points, spin-polarised): 37 s to 8.5 min each on 4 vCPUs (Intel Xeon).", "PBEsol+U search for the lowest filling of the orbitals (22 atoms, 6 k-points, spin-polarised, light settings): 12 min on 4 vCPUs (Intel Xeon).", "Together these used 47 vCPU-hours."]}}